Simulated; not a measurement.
{"formula": "WFe2P12", "space_group": "Pbcn", "property": "dilute substitutional solute", "of": {"solute": "Al"}, "method": {"name": "r²SCAN supercell, relaxed in a fixed cell and corrected for its strain", "program": "dft", "known_error": "In pure non-magnetic metals, plain r²SCAN missed 22 measured heats of solution by 0.13 eV on average and up to 0.5, 32 changes of volume by 0.6 Å³ and up to 3.8, with transition metals' the worst, and 18 bindings with a vacancy by 0.07 eV and up to 0.2, and all three heats at saturation were 0.3 to 0.7 eV too high; no compound was checked."}, "notes": ["One atom of Al took the place of one of Fe or W or P in a supercell of 120 atoms that repeats every 11.4 Å, and the atoms were relaxed in the fixed cell. Each of eight unlike sites was calculated.", "An element's sites are numbered in the order in which the structure lists them.", "The values leave out spin–orbit coupling."], "caution": "Some of these results are doubtful; see the notes after them.", "values": {"replaces": "Fe", "heat_of_solution_from_its_element_eV": -0.7, "chemical_potential_of_the_replaced_atom_for_that_heat_from_its_element_eV": -1.81, "heat_of_solution_at_saturation_eV": 0.79, "change_of_volume_Å3_per_solute_atom": 12.2}, "structure": {"cell": {"a": 13.729, "b": 5.677, "c": 11.093}, "sites": [["W", "4c", 0, 0.0999, 0.25], ["Fe", "8d", 0.1505, 0.396, 0.5416], ["P", "8d", 0.0081, 0.246, 0.6016], ["P", "8d", 0.0872, 0.4375, 0.3556], ["P", "8d", 0.0916, 0.2353, 0.0611], ["P", "8d", 0.1685, 0.017, 0.8046], ["P", "8d", 0.1894, 0.3812, 0.7293], ["P", "8d", 0.2024, 0.0312, 0.5003]], "relaxed_in": "r²SCAN", "starting_structure": "a calculated one from the Materials Project"}, "ground_state": {"method": "r²SCAN", "program": "dft", "energy_above_hull_meV_per_atom": 0, "magnetic_order": "none"}, "notes_on_the_results": {"notes": ["Its heat of solution on Fe is −0.70 eV, counted from fcc Al (space group Fm-3m), so dissolving it gives off heat. That is for the growth of the host that favours the solute most, with a chemical potential, counted from the element at 0 K, of −1.81 eV for Fe, in equilibrium with elemental P and solid WP₄ (structure by analogy). The heat would be 0.53 eV on W, 0.75 eV on P4, 0.89 eV on P5, 1.29 eV on P1, 1.34 eV on P2, 1.59 eV on P3 and 2.01 eV on P6, in the growth that favours each. So those differences needn't be site preferences. The Al prefers the site of Fe to that of W by 1.32 eV where the host is grown poorest in Fe, the site of Fe to that of W by 1.19 eV where it is poorest in W, and the site of Fe to that of P4 by 0.82 eV where it is poorest in P. At saturation the heat on Fe is 0.79 eV, with chemical potentials, counted from the elements at 0 K, of −1.49 eV for Al and −1.81 eV for Fe, in equilibrium with elemental P, solid WP₄ (structure by analogy) and solid AlP from the Materials Project. That heat depends on how stable solid WP₄ really is, for which only a predicted structure was used. The higher the heat at saturation, the less dissolves.", "With the Al on Fe, relaxing moves the nearest atoms: 6 P by 0.18 Å outwards on average. The Al ends 0.09 Å off the site, and as nearest neighbours has 6 P at 2.37 to 2.43 Å. By the cell's stress and the host's bulk modulus, each atom of Al would swell the crystal by 12.2 Å³, or 84% of a mean atom's volume. For the fixed cell's strain, 0.03 eV has been taken off its energy there. For a large misfit, larger cells changed the heats by up to 0.2 eV in our three tests, and may change them by more. This state has no moments, and no run started with one on the solute.", "On W the Al would change the volume by +8.2 Å³, and has 8 P at 2.57 to 2.69 Å. On P4 it would change the volume by +6.1 Å³, and has 3 P at 2.30 to 2.33 Å and 1 W at 2.58 Å. On P5 it would change the volume by +5.7 Å³, and has 1 Fe at 2.25 Å and 3 P at 2.33 Å. On P1 it would change the volume by +4.5 Å³, and has 1 Fe at 2.33 Å, 2 P at 2.42 Å and 1 W at 2.66 Å.", "No site between the atoms was calculated. Each cell was relaxed again after the Al had been pushed 0.3 Å off its place, so that no symmetry could hold it. That gained no more than 0.02 eV. A lower form may still have been missed. Zero-point motion and the entropy of vibrations are left out.", "Only the neutral solute was calculated. The host's bands only touch or overlap slightly, so the real crystal may have a gap, and a charged solute may then cost less.", "The remaining notes are on the crystal's structure and ground state.", "The ground state's bands, in r²SCAN, touch or overlap only slightly, and that functional can close a real gap."]}, "run_times": {"this_property": ["Choice of a supercell, 2 runs: 1 to 2 s each on 16 vCPUs (Intel Xeon).", "r²SCAN single point, 16 runs: from 29 s (60 atoms, 180 k-points) to 11 min (120 atoms, 90 k-points) on 16 vCPUs, summing to 76 min.", "r²SCAN single point, 3 runs (120 atoms, 90 k-points, spin-polarised): 15 to 19 min each on 32 vCPUs (Intel Xeon), summing to 51 min.", "r²SCAN relaxation in a fixed cell, 27 runs (120 atoms, 12 k-points): from 38 s (4 steps) to 11 min (spin-polarised, 6 steps) on 16 vCPUs, summing to 81 min.", "Together these used 69 vCPU-hours.", "Its runs, timed or not, include those on the perfect crystal, but not any shared ones behind its elements' energies and its competing phases."]}}